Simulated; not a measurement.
{"formula": "V5Cr4Al", "space_group": "P4/mmm", "property": "relaxed structure and formation energy", "method": {"name": "r²SCAN", "program": "dft", "known_error": "On magnetic metals in our tests, it missed measured formation enthalpies by 0.08 eV per atom and volumes by 2% on average. Its competing phases and elements may have used any of our builds. Put on one zero, their energies agreed within 0.13 meV per atom in nine of ten, but about one magnetic run in fifty ended in another state."}, "notes": ["A learned potential took the relaxation's first steps, and DFT finished it. No distortion of lower symmetry was looked for, except any that an order of spins or orbitals brings, so the crystal may be unstable against one.", "The hull is built from a list of measured and predicted phases of these elements, in the same method. Most of those were relaxed by a learned potential and then loosely by DFT, which in a few left the potential's cell as it was.", "In our tests the cohesive energies of 22 transition metals missed by 0.4 eV per atom on average, and a compound carries its elements' errors in proportion.", "The states at the Fermi level are averaged over about 0.1 eV.", "A label such as V1 counts that element's sites, in the structure's order.", "The formation energy is relative to bcc V, antiferromagnetic bcc Cr and fcc Al.", "Our list of phases has no other structure of this formula, so none was compared.", "r²SCAN puts the magnetic metals Cr, Fe and Co too low in energy beside many of their compounds, so one that has been made can seem unstable, most of all where that element is among its competing phases. In our tests, the formation energies of CoSb, Co₂P, Zr₂Co, HfCo₂, FeGe, FeSi and Cr₃Si lay about 0.1 to 0.2 eV per atom above measured ones, but those of Pt's alloys with Cr or Fe (CrPt₃, FePt, FePt₃ and Fe₃Pt) lay about as far below.", "r²SCAN can give a metal moments that are too large, or that the real one lacks, and can choose the wrong order."], "values": {"formation_energy_eV_per_atom": -0.034, "energy_above_hull_meV_per_atom": 77, "cohesive_energy_eV_per_atom": 4.12, "band_gap_eV": 0.0, "states_at_fermi_level_per_eV_per_atom": 0.84, "unenhanced_sommerfeld_coefficient_mJ_per_K2_per_mol_of_atoms": 1.97, "density_g_per_cm3": 6.2, "volume_Å3_per_atom": 13.12, "magnetic_order": "antiferromagnetic", "kind_of_order_is_decided_in_this_method": true, "net_moment_μB_per_formula_unit": 0.0, "dimensions_of_bonding": 3, "is_polar": false, "nearest_neighbours_Å": {"V–Cr": 2.48, "V–Al": 2.68}, "neighbours": {"V1": "8 Cr at 2.57 Å and 6 V (2 at 2.89 and 4 at 2.99 Å)", "V2": "8 Cr (4 at 2.55 and 4 at 2.60 Å) and 6 V (1 at 2.80, 1 at 2.89 and 4 at 2.99 Å)", "V3": "4 Cr at 2.48 Å, 4 Al at 2.68 Å and 6 V (1 at 2.80, 4 at 2.99 and 1 at 3.28 Å)", "Cr1": "8 V (4 at 2.55 and 4 at 2.57 Å) and 6 Cr (1 at 2.92, 1 at 2.94 and 4 at 2.99 Å)", "Cr2": "8 V (4 at 2.48 and 4 at 2.60 Å), 5 Cr (1 at 2.94 and 4 at 2.99 Å) and 1 Al at 2.94 Å", "Al": "8 V at 2.68 Å, 2 Cr at 2.94 Å and 4 Al at 2.99 Å"}, "lowest_mixture_of_other_formulas": [{"formula": "V3Al", "space_group": "Fm-3m", "share_of_atoms": 0.4, "formation_energy_eV_per_atom": -0.278, "structure_is_from": "our own calculations"}, {"formula": "Cr", "share_of_atoms": 0.4}, {"formula": "V", "share_of_atoms": 0.2}], "energy_above_that_mixture_meV_per_atom": 77}, "structure": {"cell": {"a": 2.991, "c": 14.665}, "sites": [["V", "1a", 0, 0, 0], ["V", "2g", 0, 0, 0.197], ["V", "2g", 0, 0, 0.3881], ["Cr", "2h", 0.5, 0.5, 0.0995], ["Cr", "2h", 0.5, 0.5, 0.2997], ["Al", "1d", 0.5, 0.5, 0.5]], "relaxed_in": "r²SCAN", "before_relaxation": {"source": "a calculated one from the Alexandria database", "space_group": "P4/mmm", "cell": {"a": 2.959, "c": 14.622}, "sites": [["V", "1a", 0, 0, 0], ["V", "2g", 0, 0, 0.1962], ["V", "2g", 0, 0, 0.3871], ["Cr", "2h", 0.5, 0.5, 0.0989], ["Cr", "2h", 0.5, 0.5, 0.2991], ["Al", "1d", 0.5, 0.5, 0.5]]}}, "run_times": {"relaxation_and_ground_state": ["The learned potential PET-OMat, first guess at the structure, which DFT may not use (10 atoms): 7 s on 4 vCPUs (AMD EPYC).", "r²SCAN single point, 3 runs (10 atoms, spin-polarised): from 49 s (324 k-points, light settings) to 2.5 min (64 k-points) on 4 vCPUs (AMD EPYC), summing to 4.3 min.", "r²SCAN relaxation, 4 runs (spin-polarised): from 15 s to 32 s (both of those: 10 atoms, 324 k-points, 7 steps) on 16 vCPUs (AMD EPYC), summing to 83 s.", "r²SCAN single point, 75 runs (10 atoms): from 10 s (507 k-points, light settings) to 84 s (507 k-points, spin-polarised, light settings) on 4 vCPUs, summing to 53 min.", "r²SCAN single point, 12 runs (20 atoms, spin-polarised): from 9 s (196 k-points, light settings) to 27 s (338 k-points) on 16 vCPUs (AMD EPYC), summing to 2.9 min.", "r²SCAN single point with band energies (20 atoms, 338 k-points, bands at 126 k-points, spin-polarised): 45 s on 16 vCPUs (AMD EPYC).", "Together these used 5.2 vCPU-hours."]}}